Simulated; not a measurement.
{"formula": "Al5As3S3", "space_group": "Pmm2", "property": "point defect", "of": {"defect": "C on As's site", "site": ["As", "1c", 0.5, 0, 0.2621]}, "method": {"name": "HSE06 supercell at one k-point, with the atoms held where r²SCAN left them after a search in PBEsol, and corrected for its size", "program": "VASP 6.6.1, with our DFT code for the band gap and the permittivities, and pydefect 0.10.1 for the correction"}, "notes": ["Charges from +1 to −1 were calculated, in a supercell of 55 atoms whose images lie 9.6 Å apart. There, at one mean-value k-point, away from Γ, VASP relaxed nine defect structures with PBEsol, and then, with r²SCAN, the best at each charge that the defect held. A relaxation stops, often at its first step in the second functional, once it is predicted to gain under 4 meV more in the first or 8 meV in the second, and that gain is counted. One that runs out of steps may have up to 50 meV left. The size correction (after Kumagai and Oba) uses a static permittivity of 8.0 to 9.6 by axis. Of two sites it is on the one that is lowest at a charge of −1, by 0.12 eV in PBEsol. Its other charges were started only there, and on another site its levels may differ.", "Only the nearest neighbours are listed, so longer bonds may be left out.", "A shallow level's depth isn't the hybrid's own, since the model takes its mass and permittivity from the study in r²SCAN.", "The remaining notes are on the crystal's structure and ground state.", "The gap in r²SCAN is typically 20 to 30% too narrow, by our tests."], "caution": "Some of these results are doubtful; see the notes after them.", "structure": {"cell": {"a": 3.878, "b": 11.617, "c": 5.583}, "sites": [["Al", "1a", 0, 0, 0], ["Al", "2g", 0, 0.3462, 0.0311], ["Al", "2h", 0.5, 0.1755, 0.5045], ["As", "1c", 0.5, 0, 0.2621], ["As", "2g", 0, 0.178, 0.7641], ["S", "1b", 0, 0.5, 0.8066], ["S", "2h", 0.5, 0.3367, 0.2687]], "relaxed_in": "r²SCAN", "starting_structure": "a calculated one, made by putting other elements into a structure from the Materials Project or the Crystallography Open Database and relaxing it with the learned potential PET-OMat"}, "values": {"host_band_gap_eV": 2.31, "stable_charges": [0, -1], "transition_levels": [{"charges": "0/-1", "above_valence_band_eV": 0.08, "below_conduction_band_eV": 2.23, "kind": "shallow acceptor"}]}, "ground_state": {"method": "r²SCAN", "program": "our DFT code", "energy_above_hull_meV_per_atom": 25, "magnetic_order": "none"}, "notes_on_the_results": {"notes": ["VASP then ran HSE06 on two of the defect's structures and on the perfect cell, with the atoms held. Those are the states that were stable in r²SCAN or might become so, and the hybrid hasn't tested any other charge. The valence-band top is the perfect cell's highest level, moved by r²SCAN's step from its k-point to the true top, and the gap of 2.3 eV is HSE06's by our DFT code.", "As the Fermi level rises through the gap, the defect's charge goes from 0 to −1. (0/−1) is shallow: no deeper state of its hole was found, and a hydrogen-like model with a calculated band mass of 0.41 free-electron masses binds it by roughly 0.076 eV. No positive state was found to be stable in the gap.", "Counting from the valence-band top, the study from r²SCAN's energies, in the same gap, has (0/−1) shallow, about 0.076 eV from the valence-band top by a hydrogen-like model.", "At a charge of −1, it has 4 Al at 1.99 Å, where As had 4 Al at 2.44 Å.", "In HSE06 some of the charge is in a band at a charge of 0, so that state is left out.", "These further numbers aren't settled. A state at a charge of 0 isn't counted, since some of the charge is in a band. If it is counted, then by HSE06's own states, at 0 and −1, (0/−1) lies 0.12 eV above the valence-band top. The energy of so spread a hole depends on the cell. At its one k-point, the perfect crystal's highest filled level lies 0.19 eV below the valence-band top, and the hole gains up to 0.10 eV by exchange with itself."], "on_the_method": {"known_error": "Only two deep acceptors' levels were checked, which were 0.06 and 0.13 eV deeper than measured."}}, "run_times": {"this_property": ["Our DFT code, r²SCAN single point (11 atoms, 32 k-points): 7 s on 4 vCPUs (AMD EPYC).", "Our DFT code, HSE06 single point with band energies (11 atoms, 32 k-points, bands at 4 k-points): 83 s on 16 vCPUs (AMD EPYC).", "Our DFT code, r²SCAN single point with band energies (11 atoms, 72 k-points, bands at 4 k-points): 14 s on 4 vCPUs (AMD EPYC).", "Our DFT code, r²SCAN DFPT Γ-point phonons, permittivity and Born charges with their ground state (11 atoms, 64 k-points, further k-points of its own for the field's response): 47 s on 16 vCPUs (AMD EPYC).", "pydefect, finite-size charge corrections, 9 runs: 2 to 3 s each on 4 vCPUs, summing to 19 s.", "Its runs, timed or not, include those on the perfect crystal, and the semilocal search for the defect's structures."]}}